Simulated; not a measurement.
{"formula": "Tl3Hg2PaSe6", "space_group": "C2/m", "property": "Bader charges", "method": {"name": "r²SCAN+rVV10, with Bader's analysis of the density", "program": "our DFT code", "known_error": "In our tests on over 100 crystals, our DFT code's and VASP's mean charges of an element differed by 0.01 e in the median, and by about 0.3 e at most, in perchlorates, where our DFT code's match a calculation with all the electrons."}, "notes": ["Sites are numbered by element in the order of the structure's list, and are given only where an element's atoms differ by 0.05 e or more.", "A Bader charge is not an oxidation state: in a salt it's usually smaller, and in an alloy it also counts how the atoms share the space.", "Our own script averages the atoms' charges, and gives any maximum of the density on a bond between two like atoms of a non-metal or metalloid to those atoms.", "The values leave out spin–orbit coupling.", "The remaining notes are on the crystal's structure and ground state.", "Few compounds of Pa have been made, so a missing competing phase is likelier than usual.", "Without spin–orbit coupling, a narrow gap in r²SCAN+rVV10 of a compound of Sb, Te, Hg or Tl can be too wide as well as too narrow."], "structure": {"cell": {"a": 6.855, "b": 13.139, "c": 7.907, "beta": 103.01}, "sites": [["Tl", "2a", 0, 0, 0], ["Tl", "4g", 0, 0.322, 0], ["Hg", "4h", 0, 0.1569, 0.5], ["Pa", "2d", 0, 0.5, 0.5], ["Se", "4i", 0.308, 0, 0.7613], ["Se", "8j", 0.2516, 0.3481, 0.6932]], "relaxed_in": "r²SCAN+rVV10", "starting_structure": "a calculated one from the Alexandria database"}, "values": {"mean_charges_e": {"Tl": 0.57, "Hg": 0.44, "Pa": 2.15, "Se": -0.79}, "charges_of_unlike_sites_e": {"Se1": -0.89, "Se2": -0.74}, "mean_basin_volumes_Å3": {"Tl": 30.4, "Hg": 24.9, "Pa": 20.2, "Se": 30.9}}, "ground_state": {"method": "r²SCAN+rVV10", "program": "our DFT code", "energy_above_hull_meV_per_atom": 2, "magnetic_order": "none"}, "run_times": {"this_property": ["Our DFT code, r²SCAN+rVV10 single point with Bader charges (12 atoms, 108 k-points): 22 s on 16 vCPUs (Intel Xeon)."]}}